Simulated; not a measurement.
{"formula": "CuB2O4", "space_group": "I-42d", "property": "the electronic permittivity and Born charges in a chosen functional, on the same structure", "method": {"name": "the electrons' response, starting from the crystal as relaxed in r²SCAN", "program": "our DFT code", "settings": {"functional": "hse06"}, "run_in": "HSE06", "as_run": ["Our DFT code calculated the response to a field by perturbation theory in HSE06, on the structure from r²SCAN, in its magnetic order and averaged over that order's domains."], "by_quantity": ["birefringence: HSE06, on the structure from r²SCAN, of the electrons alone, at long wavelengths; in size", "electronic permittivity: HSE06, on the structure from r²SCAN", "refractive index: HSE06, on the structure from r²SCAN, of the electrons alone, at long wavelengths"], "in_general": "Perturbation theory in the chosen functional, with no U, gives the electrons' response to a uniform field, with local fields and exchange and correlation. The structure and magnetic order stay the ground state's, so a difference between functionals is the electrons' alone. Against about 20 crystals' measurements, the mean permittivity in PBEsol was typically 10% high, in r²SCAN 4% high and in HSE06 2% off, more at narrow gaps. Our DFT code, or in a repeat VASP, gives the permittivity and the Born charges, and our own scripts impose the crystal's symmetry and the charges' sum rule, and take square roots for the indices."}, "structure": {"cell": {"a": 11.483, "c": 5.626}, "sites": [["Cu", "4a", 0, 0, 0], ["Cu", "8d", 0.4182, 0.25, 0.125], ["B", "8d", 0.9995, 0.25, 0.125], ["B", "16e", 0.1477, 0.6851, 0.4473], ["O", "8d", 0.2528, 0.25, 0.125], ["O", "8d", 0.5837, 0.25, 0.125], ["O", "16e", 0.0697, 0.6588, 0.2448], ["O", "16e", 0.074, 0.1879, 0.2979]], "relaxed_in": "r²SCAN", "starting_structure": "a measured one from the Crystallography Open Database"}, "values": {"electronic_permittivity_in_HSE06": 3.15, "refractive_index_in_HSE06": 1.774, "birefringence_in_HSE06": 0.023}, "notes_on_the_results": {"notes": ["Our DFT code calculated the response to a field by perturbation theory in HSE06, on the structure from r²SCAN, in its magnetic order and averaged over that order's domains.", "Electronic permittivity ε∞, with the ions held: 3.17 in the plane of a and b and 3.09 along c, with a mean of 3.15. Well below the gap and above the vibrations, the mean gives a refractive index of 1.774, and the birefringence is 0.023, with the lower index for a field along c.", "Born charges in e, as means over directions, with their range over an element's sites: Cu +1.98 to +2.00, B +2.43 to +2.44, O −1.76 to −1.66."]}, "run_times": {"this_calculation": ["Our DFT code, HSE06 single point (42 atoms, 24 k-points, spin-polarised): 1.9 min on 16 vCPUs (AMD EPYC).", "Our DFT code, HSE06 DFPT permittivity and Born charges with their ground state (42 atoms, 24 k-points, spin-polarised): 48 min on 32 vCPUs (Intel Xeon).", "Together these used 26 vCPU-hours."]}}